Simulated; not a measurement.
{"formula": "La2Zn2O5", "space_group": "Pnma", "property": "point defect", "of": {"defect": "F on O's site", "site": ["O", "8d", 0.2143, 0.5174, 0.2878]}, "method": {"name": "HSE06 supercell at one k-point, with the atoms held where r²SCAN left them after a search in PBEsol, and corrected for its size", "program": "VASP 6.6.1, with our DFT code for the band gap and the permittivities, and pydefect 0.10.1 for the correction"}, "notes": ["Only the nearest neighbours are listed, so longer bonds may be left out.", "The remaining notes are on the crystal's structure and ground state.", "The gap of an oxide of Zn, Cd, In or tetravalent Sn in r²SCAN is often half the real one."], "caution": "Some of these results are doubtful; see the notes after them.", "structure": {"cell": {"a": 5.545, "b": 15.868, "c": 5.682}, "sites": [["La", "8d", 0.0288, 0.1133, 0.4882], ["Zn", "4a", 0, 0, 0], ["Zn", "4c", 0.0439, 0.25, 0.9487], ["O", "4c", 0.399, 0.25, 0.8775], ["O", "8d", 0.0353, 0.6415, 0.9189], ["O", "8d", 0.2143, 0.5174, 0.2878]], "relaxed_in": "r²SCAN", "starting_structure": "a calculated one from the Alexandria database"}, "values": {"host_band_gap_eV": 3.4, "stable_charges": [1, -1], "transition_levels": [{"charges": "+1/-1", "above_valence_band_eV": 3.05, "below_conduction_band_eV": 0.35}]}, "ground_state": {"method": "r²SCAN", "program": "our DFT code", "energy_above_hull_meV_per_atom": 52, "magnetic_order": "none"}, "notes_on_the_results": {"notes": ["Charges from +1 to −1 were calculated, in a supercell of 144 atoms whose images lie 11.4 Å apart. There, at one mean-value k-point, away from Γ, VASP relaxed 13 defect structures with PBEsol, and then, with r²SCAN, the best at each charge that the defect held. A relaxation stops, often at its first step in the second functional, once it is predicted to gain under 4 meV more in the first or 8 meV in the second, and that gain is counted. One that runs out of steps may have up to 50 meV left. The size correction (after Kumagai and Oba) uses a static permittivity of 23 to 27 by axis. Of three sites it is on the one that is lowest at a charge of +1, by 0.09 and 0.32 eV in PBEsol. Its other charges were started only there, and on another site its levels may differ.", "VASP then ran HSE06 on two of the defect's structures and on the perfect cell, with the atoms held. Those are the states that were stable in r²SCAN or might become so, and the hybrid hasn't tested any other charge. The valence-band top is the perfect cell's highest level, moved by r²SCAN's step from its k-point to the true top, and the gap of 3.4 eV is HSE06's by our DFT code.", "As the Fermi level rises through the gap, the defect's charge goes from +1 to −1. (+1/−1) lies 3.05 eV above the valence-band top and 0.35 eV below the conduction-band bottom. It takes more than one electron at once (negative U), and there the charge 0 lies 0.34 eV higher by a hydrogen-like estimate.", "Counting from the valence-band top, the study from r²SCAN's energies, in the same gap, has (+1/−1) at 2.96 eV.", "At a charge of +1, it has 2 Zn at 2.13 to 2.18 Å and 3 La at 2.48 to 2.77 Å, where O had 2 Zn at 2.01 to 2.04 Å and 3 La at 2.40 to 2.69 Å. At a charge of −1, it has 2 Zn at 2.13 to 2.24 Å and 3 La at 2.48 to 2.79 Å, where O had 2 Zn at 2.01 to 2.04 Å and 3 La at 2.40 to 2.69 Å, and one Zn atom has moved 1.1 Å off its site.", "At a charge of −1 the extra electrons spread widely from each of the search's usual starting structures that settled in PBEsol, whose conduction band lies too low. So four distorted starting structures were relaxed again at a k-point where that band lies 0.60 eV higher. The lowest structure that kept those electrons localised was relaxed in r²SCAN at the usual k-point, and kept them there too.", "HSE06 often makes so wide a gap too narrow, by a few tenths of an eV or, in the widest, by over 2 eV, so levels may lie further from one edge or both than is given, and one just inside the true gap may be missed."], "on_the_method": {"known_error": "Twenty donors' levels were 0.13 eV from measured ones on average, but the eight deeper than 0.1 eV were 0.3 off and the worst 1.2."}}, "run_times": {"this_property": ["Our DFT code, r²SCAN single point (36 atoms, 18 k-points): 64 s on 4 vCPUs (AMD EPYC 7R43).", "Our DFT code, HSE06 single point (36 atoms, 18 k-points): 6.5 min on 16 vCPUs (AMD EPYC).", "Our DFT code, r²SCAN single point with band energies (36 atoms, 36 k-points, bands at 4 k-points): 33 s on 4 vCPUs (Intel Xeon 6975P-C).", "Our DFT code, r²SCAN DFPT Γ-point phonons, permittivity and Born charges with their ground state (36 atoms, 32 k-points, further k-points of its own for the field's response): 10 s on one H100 GPU.", "pydefect, finite-size charge corrections, 17 runs: 2 to 6 s each on 4 vCPUs, summing to 57 s.", "Its runs, timed or not, include those on the perfect crystal, and the semilocal search for the defect's structures."]}}